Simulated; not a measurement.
{"formula": "BaCu(SeO3)2", "space_group": "P2_1/c", "property": "band gap", "method": {"name": "HSE06, without phonons or spin–orbit coupling", "program": "dft", "known_error": "In our tests on nine magnetic oxides of copper, HSE06's gap was always wider than the measured one, by 1.4 eV on average."}, "notes": ["The least direct gap is taken within one spin.", "HSE06's band edges were sought on its k-mesh, at points where the ground state's bands lie at or near their edges, and where its own levels pointed to a narrower gap. So a place that symmetry doesn't fix is usually taken from those bands, and is only rough.", "Excitations within a partly filled d shell can absorb light far below this gap.", "Coordinates of k are in the reciprocal axes of the conventional cell.", "The remaining notes are on the crystal's structure and ground state.", "A real form can lie above another if it is made at high pressure or temperature. DFT can also misrank two forms, as r²SCAN puts rutile above anatase, and hcp Co above bcc.", "r²SCAN binds monovalent Cu in oxides too weakly against divalent Cu and the metal, by about 0.1 eV for each Cu atom in our test against measurement. So it makes Cu₂O unstable against CuO and Cu, though the real one is stable.", "r²SCAN can choose the wrong magnetic order, or give one to a crystal that really has none."], "caution": "The crystal's structure or ground state is in some doubt; see the notes after the results.", "structure": {"cell": {"a": 5.301, "b": 13.246, "c": 8.914, "beta": 89.95}, "sites": [["Ba", "4e", 0.2295, 0.201, 0.3089], ["Cu", "4e", 0.2265, 0.6332, 0.9011], ["Se", "4e", 0.2656, 0.6381, 0.5357], ["Se", "4e", 0.3118, 0.0091, 0.7096], ["O", "4e", 0.0849, 0.7294, 0.4515], ["O", "4e", 0.2055, 0.593, 0.1096], ["O", "4e", 0.2162, 0.1148, 0.6232], ["O", "4e", 0.2842, 0.6953, 0.7088], ["O", "4e", 0.3705, 0.5048, 0.8306], ["O", "4e", 0.4431, 0.1607, 0.0287]], "relaxed_in": "r²SCAN", "starting_structure": "a calculated one from the Materials Project"}, "values": {"band_gap_eV": 3.5, "gap_type": "between opposite spins", "valence_top_at": "zone-boundary point k = (0.5, 0, 0)", "conduction_bottom_at": "zone-boundary point k = (0.5, 0.5, 0)", "least_direct_gap_eV": 3.89, "least_direct_gap_at": "near k = (0.44, 0, −0.07)", "sizes_of_the_largest_moments_within_atomic_spheres_μB": {"Cu": 0.75}}, "ground_state": {"method": "r²SCAN", "program": "dft", "energy_above_hull_meV_per_atom": 6, "band_gap_eV": 1.53, "magnetic_order": "ferromagnetic", "kind_of_order_is_decided_in_this_method": false}, "notes_on_the_results": {"notes": ["The valence top is in the majority spin, and the conduction bottom in the other.", "At their nearest, the two edges' k-points lie 0.24 Å⁻¹ apart.", "The remaining notes are on the crystal's structure and ground state.", "The crystal lies 6 meV per atom above another structure of this formula, a measured one (COD 1529833) in space group C2/c.", "The magnetic order is undecided, since the lowest states are too close to rank with confidence."]}, "run_times": {"this_property": ["HSE06 single point with band energies (40 atoms, 12 k-points, bands at 8 k-points, spin-polarised): 94 s on 32 vCPUs (AMD EPYC)."]}}